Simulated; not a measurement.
{"formula": "Sc6MoO12", "space_group": "R-3", "property": "Raman spectrum", "method": {"name": "harmonic modes at Γ, from force constants, Born charges and Raman tensors by perturbation theory in r²SCAN, with Placzek's formula for a powder's areas at 532 nm and 300 K, off resonance", "program": "The DFT code, with our own scripts for the modes, their symmetries and their areas", "known_error": "In our tests on 40 insulators, half of 110 measured Raman lines were met within 1.4%, and nine in ten within 7%; the line of largest area was the one that is measured strongest in 8 of 10 crystals (whose spectra we took from memory), and no efficiency was set against a measured one."}, "notes": ["Strongest means of largest area. Widths aren't calculated, and a narrow line may stand taller.", "Only a few kinds of bond are examined in naming a mode's motion, so it may also stretch others.", "The remaining notes are on the crystal's structure and ground state.", "The gap in r²SCAN is typically 20 to 30% too narrow, by our tests."], "caution": "Some of these results are doubtful; see the notes after them.", "values": {"lines_allowed_by_symmetry": 18, "strongest_line_cm-1": 804, "strongest_line_percent_of_area": 39, "strongest_line_efficiency_1e-9_per_cm_per_sr": 720, "total_efficiency_1e-9_per_cm_per_sr": 1900, "lines": [{"frequency_cm-1": 150, "symmetry": "Eg", "area_percent_of_strongest": 11, "kinetic_energy_and_motion": "Sc 73%, O 27%"}, {"frequency_cm-1": 181, "symmetry": "Ag", "area_percent_of_strongest": 1, "kinetic_energy_and_motion": "O 52%, Sc 48%"}, {"frequency_cm-1": 221, "symmetry": "Eg", "area_percent_of_strongest": 10, "kinetic_energy_and_motion": "Sc 71%, O 29%"}, {"frequency_cm-1": 222, "symmetry": "Ag", "area_percent_of_strongest": 3, "kinetic_energy_and_motion": "Sc 91%"}, {"frequency_cm-1": 259, "symmetry": "Eg", "area_percent_of_strongest": 8, "kinetic_energy_and_motion": "O 59%, Sc 41%"}, {"frequency_cm-1": 266, "symmetry": "Ag", "area_percent_of_strongest": 3, "kinetic_energy_and_motion": "Sc 73%, O 27%"}, {"frequency_cm-1": 349, "symmetry": "Ag", "area_percent_of_strongest": 2, "kinetic_energy_and_motion": "Sc 69%, O 31%"}, {"frequency_cm-1": 353, "symmetry": "Eg", "area_percent_of_strongest": 9, "kinetic_energy_and_motion": "O 86%"}, {"frequency_cm-1": 375, "symmetry": "Ag", "area_percent_of_strongest": 24, "kinetic_energy_and_motion": "O 92%"}, {"frequency_cm-1": 384, "symmetry": "Eg", "area_percent_of_strongest": 15, "kinetic_energy_and_motion": "O 64%, Sc 36%; stretches Sc–O"}, {"frequency_cm-1": 429, "symmetry": "Eg", "area_percent_of_strongest": 22, "kinetic_energy_and_motion": "O 57%, Sc 43%; stretches Sc–O"}, {"frequency_cm-1": 447, "symmetry": "Ag", "area_percent_of_strongest": 12, "kinetic_energy_and_motion": "O 98%; stretches Sc–O"}, {"frequency_cm-1": 468, "symmetry": "Eg", "area_percent_of_strongest": 15, "kinetic_energy_and_motion": "O 84%, Sc 16%"}, {"frequency_cm-1": 495, "symmetry": "Ag", "area_percent_of_strongest": 5, "kinetic_energy_and_motion": "O 96%; stretches Sc–O"}, {"frequency_cm-1": 569, "symmetry": "Ag", "area_percent_of_strongest": 1, "kinetic_energy_and_motion": "O 96%; stretches Sc–O"}, {"frequency_cm-1": 588, "symmetry": "Eg", "area_percent_of_strongest": 14, "kinetic_energy_and_motion": "O 99%"}, {"frequency_cm-1": 697, "symmetry": "Eg", "area_percent_of_strongest": 4, "kinetic_energy_and_motion": "O 96%; stretches Sc–O"}, {"frequency_cm-1": 804, "symmetry": "Ag", "area_percent_of_strongest": 100, "kinetic_energy_and_motion": "O 99%; stretches Mo–O and Sc–O"}], "optical_modes_by_where_symmetry_allows_them": {"Raman": "9Ag + 9Eg", "infrared": "9Au + 9Eu"}, "mean_electronic_permittivity": 5.12}, "structure": {"cell": {"a": 9.228, "c": 8.729}, "sites": [["Sc", "18f", 0.0336, 0.2504, 0.6391], ["Mo", "3a", 0, 0, 0], ["O", "18f", 0.0251, 0.185, 0.8798], ["O", "18f", 0.0245, 0.217, 0.3946]], "relaxed_in": "r²SCAN", "starting_structure": "a calculated one from the Alexandria database"}, "ground_state": {"method": "r²SCAN", "program": "dft", "energy_above_hull_meV_per_atom": 9, "magnetic_order": "none"}, "notes_on_the_results": {"notes": ["In the vibration at 804 cm⁻¹, with the largest move of an atom taken as 0.1 Å, the first-order changes of length include +0.10 Å for Mo–O (1.92 Å long) and −0.08 to 0.00 Å for Sc–O (2.03 to 2.21 Å long, and changing most at 2.18).", "For the three strongest lines, the sites with at least 15% of the kinetic energy are: O1 (99%) in the Ag line at 804 cm⁻¹; O2 (79%) in the Ag line at 375 cm⁻¹; O2 (46%) and Sc (43%) in the Eg line at 429 cm⁻¹. An element's sites are numbered in the structure's order.", "With a least direct gap of only 2.93 eV in r²SCAN, the Raman strengths are rough, and in our test a gap of 1.2 eV gave ZnO the wrong strongest line. They grow fast as a gap narrows, so any error in the gap shows in them, and a laser of 2.33 eV that is near the real gap, or above it, gives other strengths, by resonance.", "A separate calculation of its harmonic spectrum, by frozen waves, found no imaginary mode at its own wavevectors."]}, "run_times": {"this_property": ["r²SCAN DFPT Γ-point phonons, permittivity and Born charges with their ground state (19 atoms, 81 k-points, further k-points of its own for the field's response): 41 s on 16 vCPUs (AMD EPYC).", "r²SCAN DFPT Raman tensors and χ⁽²⁾ with their ground state (19 atoms, 4×4×4 k-mesh, further k-points of its own for the field's response): 70 s on 16 vCPUs (AMD EPYC).", "Together these used 30 vCPU-minutes."]}}